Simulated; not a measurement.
{"title": "A matched pair for the selective deposition of Ru: Ru(tmm)(CO)₃, with SiMe₃(NMe₂) as the inhibitor, on Cu(100) and on SiO₂", "precursor": "Ru(tmm)(CO)₃ [tricarbonyl(trimethylenemethane)ruthenium]", "inhibitor": "SiMe₃(NMe₂) [(dimethylamino)trimethylsilane]", "co-reactant": "H₂ [hydrogen]", "series": ["Selective deposition: Ru(tmm)(CO)₃ [tricarbonyl(trimethylenemethane)ruthenium], after SiMe₃(NMe₂) [(dimethylamino)trimethylsilane], on two surfaces. The first is each member in turn, and the second is amorphous SiO₂ with 4.1 OH per nm²"], "method": "Plane-wave PAW DFT, on periodic slabs. Learned potentials quenched any glass and proposed the poses and paths, and r²SCAN+rVV10 refined the lowest, so it gives the structures, bond lengths and charges. The other functionals' energies are single points on those structures, with hybrids only where the slab has a gap. A lower pose or path may exist, and only a few sorts of first reaction were searched. On a layer those were up to three sorts at what is left of the surface, and one attack on the inhibitor.", "known_errors": "Such calculations failed our test of whether they predict a measured selectivity. A kinetic rule, which we fixed beforehand, turned their energies into a call of growth on one surface, on the other, or with no selectivity. It was right for 22 of 50 published cases (44%), where always saying “no selectivity” is right for 25. Of the 25 selective cases it got 6 and had 3 backwards, and it called 9 of the other 25 selective. Where all the functionals agreed it was right for 19 of 38. On 24 further cases it got 11, as does that same guess. This tests the slabs, the energies and that rule together, and says nothing of any one energy's accuracy. The simpler comparisons of rates that are given here weren't tested themselves, and neither they nor the methods' agreement should be read as a forecast of whether or where a film grows. Each surface is one small, ideal patch, which is taken to stay as it is. A rate is that of the most reactive site that was found, however scarce, so a face with few such sites can seem as reactive as one with many. Steps, grain boundaries, dirt, later reactions, the precursor's decomposition in the gas and the growth of nuclei are left out, so a ratio of first steps' rates isn't a film's selectivity. This method's transition states missed our check against measurements: r²SCAN+rVV10 put 18 of 19, mostly of small molecules on silicon and metals, lower against the gas than experiments do, and was off by 0.38 eV on average (76% of their mean size, or 3.7 decades in a rate at 250 °C), and rev-vdW-DF2 by 0.30 eV (59%). A second check judged r²SCAN+rVV10's mean errors by pass marks that we fixed beforehand. Its measurements are mostly of small molecules, and its desorptions mostly of weakly bound ones, near 200 K. The 55 free-energy barriers to desorption from metals were 22% off, mostly too high, which passes, but is no better than guessing one value for all (rev-vdW-DF2 was 30% off, mostly too low, and misses). Without Au and Ag r²SCAN+rVV10's error is 32%, which would miss. The 31 on bare oxides and graphite were 18% off, which passes (rev-vdW-DF2 was 29% off, and misses). The 20 prefactors of desorption were 1.5 decades off, mostly too high, which only just passes, but is no better than guessing one value for all. The 16 free-energy barriers to a first reaction on metals were 26% off, mostly too low, which misses (rev-vdW-DF2 was 26% off, mostly too low, and misses). The 14 free-energy barriers to a layer's decomposition on metals were 51% off, mostly too high, which misses, and is no better than guessing one value for all (rev-vdW-DF2 was 50% off, and misses). The worst was four times too high, in a perfect layer that left its fragments no free site, and 3 more layers gave no value. The 10 chances that a precursor reacts at a collision were 4.2 decades off, too high in 8, which misses, and is no better than guessing one value for all (rev-vdW-DF2 was 4.0 decades off, too high in 8, and misses). About half of those references are our estimates from the dose that saturates a face, whereas the calculation is for its best site. The 12 chances that H₂ or CH₄ reacts at a collision with a metal were 1.6 decades off, too high in 12, which passes (rev-vdW-DF2 was 1.0 decades off, too high in 10, and passes). The 43 full layers' densities were 27% off, which misses. On metals the outcome was right for 42 of 43 molecules that react on heating, and 18 of 27 that leave whole, which misses. Another 5 of its slowest cases hadn't ended. No rate was checked for a precursor of Mo, Ru or Hf, on a native oxide, or for any precursor on a layer. The SiO₂ slab isn't in its lowest form. The values here count from the slab as it was prepared, unless they say otherwise.", "definitions": "Energies are electronic ones, in eV, with no zero-point term. A binding energy, a top and a reaction energy count from the surface and the molecule apart, and are negative where they lie lower. A reaction's top is its highest saddle, or what stands in for one, and its products may lie higher still. Its barrier is that top above the whole molecule's bound state, as it's given. No barrier was searched between that state and the gas or a path's start, so the desorption barrier is taken as the binding's size. A reaction's values are those of the site where its path was followed, and its product may lie lower at another. A table of the fastest reaction's rates takes each method's own fastest at each temperature. But on a layer each reaction's way in from the gas was followed too, and gives the top where it's the harder step. A layer's loss counts from the intact layer, with any co-reactant apart. It's that of one of the better-held molecules, so a weaker one may go sooner, and the last ones later. A method that has no value for it is given r²SCAN+rVV10's in the fates. Those and the uptakes are a freshly dosed layer's, before any co-reactant. A star marks what is bound to the surface, and ·H a molecule or ligand that has taken up a hydrogen.", "rates": {"about": "Rates are by transition-state theory, from each named method's energies on r²SCAN+rVV10's structures, with a value for each temperature. The spread is the range of the methods' logarithms. rev-vdW-DF2 and optB88-vdW are close kin, so their agreement shows little. Gases are ideal, with their translation, rigid rotation, symmetry number and spin. Calculated vibrations are r²SCAN+rVV10's harmonic ones, of the whole molecule and of the surface's light atoms that it engages. A small imaginary one counts as real, and any under 50 cm⁻¹ is raised to that. Estimated vibrations come from a rule of ours, which turns a gas's rigid motions into soft vibrations and is fitted to calculated ones, so their prefactors are only typical ones. On 919 calculated states, most of them outside that fit, it misses the free energy's thermal part by 12% on average (about 13-fold in a rate at 280 °C), and by far more with bulky ligands, so it's shifted to match a like calculated state where there is one. For a bulky precursor that is bonded or reacting on an insulator's layer, that shift instead comes from fits of ours to how tightly its structure is held, made on about 4,000 calculated states. With each face left out in turn, they miss those states' thermal part by 5% on average (about threefold in a rate at 250 °C). They're less sure in the most crowded states, and at a top that is no saddle. On a conductor's layer the same fits are used, and are less sure, since they were made on insulators. They're corrected there by half of their mean miss on the clean face, for that precursor or else for others. Every site is taken to cover 0.2 nm², to match the calculated one, to ignore its neighbours and to trap each molecule that strikes it while it's empty. Desorption follows from that by detailed balance. “At once” marks a constant over kT/h, about 10¹³ s⁻¹, where this theory fails and no spread is given. A reaction's rate is how fast an unreacted site is converted for good, if that were its only reaction. A product can fall back until its by-product leaves, or until a further step uses it up, which is assumed to take a second. Only the time that a site spends unreacted is counted, so a rate can exceed that step's. A layer's group that leaves as a molecule counts as lost only once it's in the gas. An H atom that splits off an arriving molecule on a metal is assumed not to return. The rate includes the wait for a molecule, so it can't exceed the collisions, and methods that all reach that limit may still differ on the barrier. Tunnelling, other conformers and a weakly bound molecule's free gliding are left out, so the spread isn't the whole error. These are single steps on an ideal face, and not rates of growth.", "celsius": [150, 250, 350], "pressures_Pa": {"precursor": 10, "inhibitor": 100, "co-reactant": 100}}, "surfaces": {"Cu(100)": {"is": "bare Cu(100)", "work_function_eV": {"r²SCAN+rVV10": 4.66}}, "SiO₂": {"is": "amorphous SiO₂ with 4.1 OH per nm²", "note": "This is one patch of 1.5 nm² of one glass, whose sites differ from each other and from other patches'. It has strained small rings, and hollows about 5 Å deep.", "its_form_here": "These are the values of another form of the surface, 0.02 eV below the prepared one in r²SCAN+rVV10, to which it relaxed once a molecule was taken off.", "slab's_band_edges_from_the_vacuum_eV": {"r²SCAN+rVV10": {"highest_filled": -7.92, "lowest_empty": -1.73}, "HSE06-D3(BJ)": {"highest_filled": -8.86, "lowest_empty": -1.55}}}}, "precursor_on_the_clean_surfaces": {"Cu(100)": {"cell": "1.01 nm², 64 atoms before the gas, 4×4 k-points and 540 eV", "doubts": ["Some of these results are doubtful; see the notes after them."], "whole_molecule": {"held_by": "6 bonds between its C and the face's Cu and 4 bonds between its Ru and the face's Cu", "shortest_distances_Å": {"its C to the face's Cu": 2.05, "its Ru to the face's Cu": 2.58}, "its_most_stretched_bond": "Ru–C, by 119%", "bader_charge_of_the_bound_molecule_e": -0.93, "binding_energy_eV": {"r²SCAN+rVV10": -2.06, "rev-vdW-DF2": -1.32, "optB88-vdW": -1.36, "spread": "0.74 eV (36%)"}, "vibrations": "calculated", "desorption": {"log10_prefactor_per_second_at_250_C": 17.4, "log10_rate_constant_per_second": {"r²SCAN+rVV10": [-7.3, -2.6, 0.6], "rev-vdW-DF2": [1.4, 4.5, 6.6], "optB88-vdW": [4.2, 6.3]}}}, "fastest_reaction_by_r²SCAN+rVV10_at_250_C": {"equation": "Ru(tmm)(CO)₃ → Ru(tmm)(CO)₂* + CO*", "doubts": ["Some of these results are doubtful; see the notes after them."], "sort": "scission of its Ru–CO bond", "lengths_at_its_top_Å": {"Ru–C, parting": 2.69}, "bader_charge_of_the_gas's_atoms_at_its_end_e": -0.61, "reaction_energy_eV": {"r²SCAN+rVV10": -2.16, "rev-vdW-DF2": -1.47, "optB88-vdW": -1.5, "spread": "0.69 eV (32%)"}, "vibrations": "calculated", "log10_prefactor_per_second_at_250_C": 12.6, "notes_on_the_results": {"doubts": ["By r²SCAN+rVV10 at 250 °C its product mostly falls back, so its rate rests on the assumed further step, and would be higher if that is quicker, as when its parts move apart on the metal or one of them desorbs.", "Its reaction energy is that of a lower form of the product, to which no way was calculated."]}}, "other_reactions": [{"equation": "Ru(tmm)(CO)₃ → C₇H₅O₃Ru* + H*, by C–H scission", "r²SCAN+rVV10": {"reaction_energy_eV": -0.92}}], "notes_on_the_results": {"doubts": ["The bound molecule has a bond far longer than in the gas (Ru–C, by 119%), so it's only loosely called whole. Its binding, and the barriers that count from it, are those of a molecule that has already opened or partly come apart."]}}, "SiO₂": {"cell": "1.45 nm², 101 atoms before the gas, 1×1 k-points and 540 eV", "whole_molecule": {"held_by": "1 hydrogen bond between its O and the face's H", "shortest_distances_Å": {"its O to the face's H": 2.04}, "bader_charge_of_the_bound_molecule_e": 0.04, "binding_energy_eV": {"r²SCAN+rVV10": -0.86, "rev-vdW-DF2": -0.73, "optB88-vdW": -1.06, "HSE06-D3(BJ)": -0.93, "ωB97M-V": -0.89, "spread": "0.33 eV (38%)"}, "vibrations": "calculated", "desorption": {"log10_prefactor_per_second_at_250_C": 17.6, "log10_rate_constant_per_second": {"r²SCAN+rVV10": [8.8, 10.5, 11.6], "rev-vdW-DF2": [10.3, 11.7, 12.7], "optB88-vdW": [6.3, 8.5, 9.9], "HSE06-D3(BJ)": [7.9, 9.8, 11.0], "ωB97M-V": [8.4, 11.4]}}}, "fastest_reaction_by_r²SCAN+rVV10_at_250_C": {"equation": "O–H* + Ru(tmm)(CO)₃ → O–Ru(CO)₃(tmm·H)*", "doubts": ["Some of these results are doubtful; see the notes after them."], "sort": "addition of the face's O–H to its tmm ligand and its Ru", "lengths_at_its_top_Å": {"O–H, parting": 1.51, "H–C, forming": 1.3, "Ru–O, forming": 3.41}, "bader_charge_of_the_gas's_atoms_at_its_end_e": 0.73, "reaction_energy_eV": {"r²SCAN+rVV10": -1.23, "rev-vdW-DF2": -1.05, "optB88-vdW": -1.39, "HSE06-D3(BJ)": -1.19, "ωB97M-V": -1.33, "spread": "0.34 eV (28%)"}, "vibrations": "calculated", "log10_prefactor_per_second_at_250_C": 12.0, "notes_on_the_results": {"doubts": ["By r²SCAN+rVV10 at 250 °C its product mostly falls back, so its rate rests on the assumed further step, and would be higher if that is quicker.", "Its reaction energy is that of a lower form of the product, to which no way was calculated."]}}, "other_reactions": [{"equation": "Ru(tmm)(CO)₃ → Ru(tmm)(CO)₂* + CO", "doubts": ["Some of these results are doubtful; see the notes after them."], "r²SCAN+rVV10": {"reaction_energy_with_the_by_product_in_the_gas_eV": 0.93}, "notes_on_the_results": {"doubts": ["Its saddle is very loose, or another motion's."]}}]}}, "inhibitor_on_the_clean_surfaces": {"Cu(100)": {"cell": "1.01 nm², 64 atoms before the gas, 4×4 k-points and 510 eV", "whole_molecule": {"held_by": "1 bond between its N and the face's Cu", "shortest_distances_Å": {"its N to the face's Cu": 2.26}, "its_most_stretched_bond": "Si–N, by 4%", "bader_charge_of_the_bound_molecule_e": -0.02, "binding_energy_eV": {"r²SCAN+rVV10": -1.08, "rev-vdW-DF2": -0.77, "optB88-vdW": -0.9, "spread": "0.31 eV (29%)"}, "vibrations": "calculated", "desorption": {"log10_rate_constant_per_second": {"r²SCAN+rVV10": [5.8, 8.1, 9.7], "rev-vdW-DF2": [9.6, 12.2], "optB88-vdW": [8.0, 9.9]}}}, "fastest_reaction_by_r²SCAN+rVV10_at_250_C": {"equation": "SiMe₃(NMe₂) → C₅H₁₄NSi* + H*, by C–H scission", "doubts": ["Some of these results are doubtful; see the notes after them."], "sort": "scission of one of its C–H bonds", "lengths_at_its_top_Å": {"C–H, parting": 1.65}, "bader_charge_of_the_gas's_atoms_at_its_end_e": -0.69, "reaction_energy_eV": {"r²SCAN+rVV10": -0.87, "rev-vdW-DF2": -0.3, "optB88-vdW": -0.31, "spread": "0.57 eV (66%)"}, "vibrations": "calculated", "log10_prefactor_per_second_at_250_C": 12.2, "notes_on_the_results": {"doubts": ["By r²SCAN+rVV10 at 250 °C its H could return within a second, so its rate holds only if that H is carried off."]}}, "other_reactions": [{"equation": "SiMe₃(NMe₂) → SiMe₃* + NMe₂*", "doubts": ["Some of these results are doubtful; see the notes after them."], "r²SCAN+rVV10": {"reaction_energy_eV": -0.81}, "notes_on_the_results": {"doubts": ["Another proposed path, which might be lower, came to nothing in DFT."]}}]}, "SiO₂": {"cell": "1.45 nm², 101 atoms before the gas, 1×1 k-points and 540 eV", "whole_molecule": {"held_by": "1 hydrogen bond between its N and the face's H", "shortest_distances_Å": {"its N to the face's H": 1.61}, "its_most_stretched_bond": "Si–N, by 3%", "bader_charge_of_the_bound_molecule_e": 0.12, "binding_energy_eV": {"r²SCAN+rVV10": -1.08, "rev-vdW-DF2": -1.06, "optB88-vdW": -1.3, "HSE06-D3(BJ)": -1.18, "ωB97M-V": -1.06, "spread": "0.24 eV (22%)"}, "vibrations": "calculated", "desorption": {"log10_prefactor_per_second_at_250_C": 18.4, "log10_rate_constant_per_second": {"r²SCAN+rVV10": [6.5, 8.8, 10.3], "rev-vdW-DF2": [6.8, 9.0, 10.5], "optB88-vdW": [4.0, 6.7, 8.6], "HSE06-D3(BJ)": [5.4, 7.9, 9.6], "ωB97M-V": [6.9, 9.1, 10.6], "spread": [2.9, 2.4, 2.0]}}}, "fastest_reaction_by_r²SCAN+rVV10_at_250_C": {"equation": "O–H* + SiMe₃(NMe₂) → O–SiMe₃* + HNMe₂", "doubts": ["Some of these results are doubtful; see the notes after them."], "sort": "exchange of its NMe₂ with the face's O–H", "lengths_at_its_top_Å": {"O–H, parting": 2.16, "H–N, forming": 1.02, "Si–O, forming": 1.93}, "reaction_energy_with_the_by_product_in_the_gas_eV": {"r²SCAN+rVV10": -0.99, "rev-vdW-DF2": -0.92, "optB88-vdW": -1.02, "HSE06-D3(BJ)": -1.01, "ωB97M-V": -1.0, "spread": "0.10 eV (10%)"}, "desorption_barrier_of_the_by_product_eV": {"r²SCAN+rVV10": 0.51, "rev-vdW-DF2": 0.47, "optB88-vdW": 0.66, "HSE06-D3(BJ)": 0.54, "ωB97M-V": 0.54, "spread": "0.19 eV (37%)"}, "vibrations": "calculated", "log10_prefactor_per_second_at_250_C": 12.1, "notes_on_the_results": {"doubts": ["An approximate top stands in for its transition state, so its rate is rough.", "Its top is a saddle that a separate search of ours found, and wasn't converged again here."]}}}}, "inhibitor_layers": {"Cu(100)": {"form": "a layer of SiC₅H₁₄N from SiMe₃(NMe₂), held by C–Cu and N–Cu bonds (SiMe₃(NMe₂) → SiC₅H₁₄N* + ½ H₂)", "doubts": ["Some of these results are doubtful; see the notes after them."], "molecules_in_the_cell": 2, "molecules_per_nm2": 2.0, "height_Å": 5.5, "bonds_to_the_face": {"C–Cu": {"for_each_molecule": 1.5, "mean_Å": 2.1}, "N–Cu": {"for_each_molecule": 1.0, "mean_Å": 2.19}}, "share_of_the_face_hidden_from_above": 0.82, "widest_opening_with_one_missing_Å": 6.1, "energy_of_adding_the_first_eV": {"rev-vdW-DF2": -0.16, "optB88-vdW": -0.24}, "loss_by_heat": {"equation": "C₅H₁₄NSi* → CH₂* + C₄H₁₂NSi*", "doubts": ["Only the scission of one of each molecule's Si–C bonds was searched. Its other bonds may part far sooner.", "Some of these results are doubtful; see the notes after them."], "reaction_energy_eV": {"r²SCAN+rVV10": 0.93, "rev-vdW-DF2": 1.0, "optB88-vdW": 1.11, "spread": "0.18 eV (19%)"}, "vibrations": "estimated", "log10_rate_of_crossing_its_top_per_molecule_per_second": {"r²SCAN+rVV10": [1.4, 3.7, 5.3], "rev-vdW-DF2": [1.0, 3.4, 5.0], "optB88-vdW": [-0.3, 4.1]}, "notes_on_the_results": {"doubts": ["By r²SCAN+rVV10 at 250 °C its product mostly falls back, so its rate of crossing is an upper limit on its decomposing by this path.", "Its top has no imaginary vibration among the atoms that were moved, so it's very flat, or needs more of the face to move.", "In C₅H₁₄NSi* → CH₂* + C₄H₁₂NSi* nothing was followed to the gas. Its products lie where the path ended, which may be far above their lowest places. So the molecule may decompose nearly as fast as it crosses that top."]}}, "notes_on_the_results": {"doubts": ["At 200 °C, with the inhibitor at 100 Pa and what it gives off at 0.1 Pa, this layer's free energy is about 0.3 eV a cell above that of the clean face, by r²SCAN+rVV10 and a lone molecule's thermal terms. So it would fill only with more of the inhibitor, or less of that gas.", "The program warned of the cell with 3 molecules (density in vacuum)."]}}, "SiO₂": {"form": "a layer of SiC₃H₉ from SiMe₃(NMe₂), held by Si–O bonds, in place of some of the face's H (SiMe₃(NMe₂) + H* → SiC₃H₉* + C₂H₇N)", "molecules_in_the_cell": 4, "molecules_per_nm2": 2.8, "height_Å": 3.1, "bonds_to_the_face": {"Si–O": {"for_each_molecule": 1.0, "mean_Å": 1.67}}, "share_of_the_face_hidden_from_above": 0.79, "widest_opening_from_above_Å": 3.2, "widest_opening_with_one_missing_Å": 5.1, "face's_protons_left_in_the_cell": {"O–H": 2}, "energy_of_adding_the_first_eV": {"r²SCAN+rVV10": -1.06, "rev-vdW-DF2": -0.97, "optB88-vdW": -1.11, "HSE06-D3(BJ)": -1.12, "ωB97M-V": -1.06, "spread": "0.15 eV (14%)"}, "loss_by_heat": {"equation": "C₃H₉OSi* + H* → C₃H₁₀OSi", "doubts": ["Some of these results are doubtful; see the notes after them."], "reaction_energy_with_the_by_product_in_the_gas_eV": {"r²SCAN+rVV10": 2.16, "rev-vdW-DF2": 1.95, "optB88-vdW": 2.21, "HSE06-D3(BJ)": 2.31, "ωB97M-V": 2.17, "spread": "0.36 eV (17%)"}, "vibrations": "calculated and estimated", "log10_rate_per_molecule_per_second": {"r²SCAN+rVV10": [-5.6, -1.4], "rev-vdW-DF2": [-3.7, -0.4, 1.9], "optB88-vdW": [-6.0, -1.5, 1.2], "HSE06-D3(BJ)": [-7.2, -2.5, 0.2], "ωB97M-V": [-5.7, -1.7, 0.8]}, "notes_on_the_results": {"doubts": ["Its top has no imaginary vibration among the atoms that were moved, so it's very flat, or needs more of the face to move.", "A path with a saddle 0.28 eV lower was passed over, for its poorer product or its other stages.", "The step C₃H₉OSi* + H* → C₃H₁₀OSi uses up a cell's 2 remaining acidic H, so by itself it can take at most 2 of its 4 molecules, and only thins the layer.", "The layer is crowded, in that its weakest molecule gains 0.4 eV less than a lone one in r²SCAN+rVV10. Any one molecule's loss can relieve that, so a fast loss may only thin the layer."]}}, "loss_by_H₂": {"equation": "C₃H₉Si* + H₂ → C₃H₁₀Si + H*", "doubts": ["Some of these results are doubtful; see the notes after them."], "reaction_energy_with_the_by_product_in_the_gas_eV": {"rev-vdW-DF2": 1.13, "optB88-vdW": 1.4, "HSE06-D3(BJ)": 1.21, "ωB97M-V": 1.29}, "vibrations": "calculated", "log10_rate_per_molecule_per_second": {"rev-vdW-DF2": [-24.9, -19.4, -15.7], "optB88-vdW": [-25.6, -20.0, -16.1], "HSE06-D3(BJ)": [-25.7, -16.2], "ωB97M-V": [-27.4, -21.4, -17.4]}, "notes_on_the_results": {"doubts": ["The layer is crowded, in that its weakest molecule gains 0.4 eV less than a lone one in r²SCAN+rVV10. Any one molecule's loss can relieve that, so a fast loss may only thin the layer."]}}}}, "precursor_on_a_full_layer": {"Cu(100)": {"note": "These take the layer as given, though r²SCAN+rVV10 doesn't show it to stay at 150 or 250 or 350 °C.", "cell": "1.01 nm², with 106 atoms in the slab and its layer, 2×2 k-points and a cutoff of 540 eV", "not_searched": ["No attack on the inhibitor was searched, since none of the usual sorts suits it and this precursor.", "The clean face's reaction Ru(tmm)(CO)₃ → C₇H₅O₃Ru* + H*, by C–H scission wasn't searched here."], "whole_molecule": {"held_by": "no bond or hydrogen bond, going by distances", "shortest_distances_Å": {"its H to an inhibitor's H": 2.14}, "height_of_its_Ru_above_the_undisturbed_layer's_highest_heavy_atom_Å": 1.4, "bader_charge_of_the_bound_molecule_e": -0.04, "binding_energy_eV": {"r²SCAN+rVV10": -0.58, "rev-vdW-DF2": -0.48, "optB88-vdW": -0.74, "spread": "0.26 eV (45%)"}, "vibrations": "estimated", "desorption": {"log10_rate_constant_per_second": {"r²SCAN+rVV10": [11.9, "at once", "at once"], "rev-vdW-DF2": ["at once", "at once", "at once"], "optB88-vdW": [10.1, 11.5, 12.5]}}}, "fastest_reaction_by_r²SCAN+rVV10_at_250_C": {"equation": "Ru(tmm)(CO)₃ → Ru(tmm)(CO)₂* + CO*", "doubts": ["Some of these results are doubtful; see the notes after them."], "sort": "scission of its Ru–CO bond", "lengths_at_its_top_Å": {"Ru–C, parting": 2.92}, "reaction_energy_eV": {"r²SCAN+rVV10": 0.44, "rev-vdW-DF2": 0.8, "optB88-vdW": 0.57, "spread": "0.36 eV (82%)"}, "vibrations": "estimated", "log10_prefactor_per_second_at_250_C": 13.6, "notes_on_the_results": {"doubts": ["By r²SCAN+rVV10 at 250 °C its product mostly falls back, so its rate rests on the assumed further step, and would be higher if that is quicker."]}}}, "SiO₂": {"note": "These take the layer as given, though r²SCAN+rVV10 doesn't show it to stay at 350 °C.", "cell": "1.45 nm², with 149 atoms in the slab and its layer, 1×1 k-points and a cutoff of 540 eV", "not_searched": ["No attack on the inhibitor was searched, since none of the usual sorts suits it and this precursor."], "whole_molecule": {"held_by": "no bond or hydrogen bond, going by distances", "shortest_distances_Å": {"its O to the face's Si": 3.42}, "height_of_its_Ru_above_the_undisturbed_layer's_highest_heavy_atom_Å": 1.5, "bader_charge_of_the_bound_molecule_e": -0.02, "binding_energy_eV": {"r²SCAN+rVV10": -0.53, "rev-vdW-DF2": -0.45, "optB88-vdW": -0.72, "HSE06-D3(BJ)": -0.57, "ωB97M-V": -0.59, "spread": "0.27 eV (51%)"}, "vibrations": "estimated", "desorption": {"log10_rate_constant_per_second": {"r²SCAN+rVV10": [12.6, "at once", "at once"], "rev-vdW-DF2": ["at once", "at once", "at once"], "optB88-vdW": [10.3, 11.7, 12.6], "HSE06-D3(BJ)": [12.1, "at once", "at once"], "ωB97M-V": [11.8, 12.9, "at once"]}}}, "other_reactions": [{"equation": "O–H* + Ru(tmm)(CO)₃ → O–Ru(CO)₃(tmm·H)*", "doubts": ["Some of these results are doubtful; see the notes after them."], "r²SCAN+rVV10": {"reaction_energy_eV": 1.49}, "notes_on_the_results": {"doubts": ["At 250 °C its product mostly falls back.", "Its saddle wasn't followed down to the reactants and the products."]}}]}}, "precursor_on_a_layer_with_one_molecule_missing": {"Cu(100)": {"note": "These take the layer as given, though r²SCAN+rVV10 doesn't show it to stay at 150 or 250 or 350 °C.", "cell": "1.01 nm², with 85 atoms in the slab and its layer, 2×2 k-points and a cutoff of 540 eV", "not_searched": ["No further reaction was searched, since in the learned potential the precursor reacts freely with the face itself."], "whole_molecule": {"held_by": "bonding of its C to the face's Cu and bonding of its Ru to the face's Cu", "shortest_distances_Å": {"its C to the face's Cu": 2.0}, "height_of_its_Ru_above_the_undisturbed_layer's_highest_heavy_atom_Å": -2.4, "binding_energy_eV": {"r²SCAN+rVV10": -1.5, "rev-vdW-DF2": -0.79, "optB88-vdW": -0.85, "spread": "0.71 eV (47%)"}, "vibrations": "estimated", "desorption": {"log10_prefactor_per_second_at_250_C": 18.6, "log10_rate_constant_per_second": {"r²SCAN+rVV10": [1.3, 4.6, 6.8], "rev-vdW-DF2": [9.7, 11.4, 12.5], "optB88-vdW": [9.1, 10.9, 12.1], "spread": [8.4, 6.8, 5.7]}}}, "fastest_reaction_by_r²SCAN+rVV10_at_250_C": {"equation": "Ru(tmm)(CO)₃ → Ru(tmm)(CO)₂* + CO*", "sort": "scission of its Ru–CO bond", "lengths_at_its_top_Å": {"Ru–C, parting": 2.53}, "reaction_energy_eV": {"r²SCAN+rVV10": -1.92, "rev-vdW-DF2": -1.28, "optB88-vdW": -1.39, "spread": "0.64 eV (33%)"}, "vibrations": "estimated", "log10_prefactor_per_second_at_250_C": 12.9}}, "SiO₂": {"note": "These take the layer as given, though r²SCAN+rVV10 doesn't show it to stay at 350 °C.", "cell": "1.45 nm², with 137 atoms in the slab and its layer, 1×1 k-points and a cutoff of 540 eV", "not_searched": ["No attack on the inhibitor was searched, since none of the usual sorts suits it and this precursor."], "whole_molecule": {"held_by": "no bond or hydrogen bond, going by distances", "shortest_distances_Å": {"its H to the face's Si": 3.04}, "height_of_its_Ru_above_the_undisturbed_layer's_highest_heavy_atom_Å": 0.5, "bader_charge_of_the_bound_molecule_e": -0.01, "binding_energy_eV": {"r²SCAN+rVV10": -0.66, "rev-vdW-DF2": -0.52, "optB88-vdW": -0.85, "HSE06-D3(BJ)": -0.64, "ωB97M-V": -0.72, "spread": "0.33 eV (50%)"}, "vibrations": "estimated", "desorption": {"log10_prefactor_per_second_at_250_C": 17.6, "log10_rate_constant_per_second": {"r²SCAN+rVV10": [11.0, 12.3, "at once"], "rev-vdW-DF2": [12.6, "at once", "at once"], "optB88-vdW": [8.8, 10.5, 11.6], "HSE06-D3(BJ)": [12.4, "at once"], "ωB97M-V": [10.4, 11.8, 12.7]}}}, "fastest_reaction_by_r²SCAN+rVV10_at_250_C": {"equation": "O–H* + Ru(tmm)(CO)₃ → O–Ru(CO)₃(tmm·H)*", "doubts": ["Some of these results are doubtful; see the notes after them."], "sort": "addition of the face's O–H to its tmm ligand and its Ru", "lengths_at_its_top_Å": {"O–H, parting": 1.6, "H–C, forming": 1.22, "Ru–O, forming": 3.1}, "reaction_energy_eV": {"rev-vdW-DF2": 0.03, "optB88-vdW": -0.38, "HSE06-D3(BJ)": -0.05, "ωB97M-V": -0.35}, "vibrations": "estimated", "log10_prefactor_per_second_at_250_C": 12.5, "notes_on_the_results": {"doubts": ["By r²SCAN+rVV10 at 250 °C its product mostly falls back, so its rate rests on the assumed further step, and would be higher if that is quicker."]}}, "other_reactions": [{"equation": "Ru(tmm)(CO)₃ → Ru(tmm)(CO)₂* + CO"}]}}, "comparison": {"about": "These are calculated steps on ideal slabs, and no forecast of whether or where a film grows, even where the methods agree. A rule that we built on such steps called 22 of 50 published cases of selective deposition rightly (44%), where always saying “no selectivity” gets 25. What follows comes from the same states as the rates above. The precursor's uptake is how often an empty site gains it for at least a second. Where the bound molecule stays that long, every collision is assumed to count, less any that a calculated saddle before that state turns back. Otherwise it's the collisions times the chance of its likeliest reaction that leaves its central atom there. It has a range where a product can fall back or carry that atom off, or where the whole molecule, if it ignored its neighbours, would fill most sites but leaves within a second, as the further step that uses that state up takes a second or no time. Where r²SCAN+rVV10 has a by-product leave within that second, its calculated exit is the further step, and gives no range. By our own criterion the inhibitor stays where a lone molecule takes the layer's form within 100 s at 100 Pa, and then can't return to the gas within a second. A form that loses an H to a metal, or an acidic one to a bare metallic nitride's N or a metal's adsorbed O (whose hop to the metal is assumed), stays instead unless it's over 0.2 eV uphill in free energy, with that H adsorbed or gone as H₂ at 0.1 Pa, and always where we lack the H's energy. The layer is then taken to be complete, unless heat removes one of its molecules, or takes one over the top of a scission on a metal (other than a β hydrogen's), within a second, which may only thin it, and the precursor then has no rate. Nor has it where a form that wouldn't last crosses such a top, or loses one of two fragments other than H, sooner than it returns to the gas. Otherwise, where no form stays the surface is taken to be clean, though a few molecules may still break there, and where only another form does, whose layer wasn't calculated, the precursor has no rate. A layer is full by our own cut-off on what a further molecule gains, and a missing molecule's site is as it was before the inhibitor came. Further bonds, cross-links and reactions of a molecule's leftover ligands are left out, and only a few sorts of loss were searched. A form that has given off a by-product is assumed not to return, though on a hydroxylated oxide it might, by taking a neighbouring OH's proton.", "the_inhibitor's_fate": {"Cu(100)": {"note": "These leave out a possible way of decomposing, which wasn't searched.", "r²SCAN+rVV10": ["may decompose", "thins or decomposes", "doesn't stay but may leave fragments"], "rev-vdW-DF2": ["doesn't stay", "doesn't stay", "doesn't stay"], "optB88-vdW": ["doesn't stay", "doesn't stay", "doesn't stay"]}, "SiO₂": {"r²SCAN+rVV10": ["stays", "stays", "is thinned by heat"], "rev-vdW-DF2": ["stays", "stays", "is thinned by heat"], "optB88-vdW": ["stays", "stays", "is thinned by heat"], "HSE06-D3(BJ)": ["stays", "stays", "is thinned by heat"], "ωB97M-V": ["stays", "stays", "is thinned by heat"]}}, "log10_of_the_precursor's_uptake_on_Cu(100)_over_that_on_SiO₂": {"without the inhibitor": {"r²SCAN+rVV10": [7.6, 8.0, "6.8 to 9.4"], "rev-vdW-DF2": [8.3, "4.9 to 9.3", "2.3 to 10.2"], "optB88-vdW": [4.3, "1.9 to 5.9", "-0.2 to 7.3"], "spread": [4.0, 6.1, 7.0]}}, "at_250_C": {"the inhibitor": "By r²SCAN+rVV10, on Cu(100) the inhibitor thins or decomposes, and on SiO₂ it stays. On Cu(100) the layer's form lasts only if the H that it loses is carried off. On Cu(100) heat breaks up a better-held molecule of the layer in very roughly 10^-4 s (C₅H₁₄NSi* → CH₂* + C₄H₁₂NSi*, +0.9 eV), though its fragments may rejoin. What that leaves can differ from the calculated gap. On SiO₂ the inhibitor's own barrier is rough, as its top is no saddle. On SiO₂ heat removes a better-held molecule of the layer in very roughly 10^1 s (C₃H₉OSi* + H* → C₃H₁₀OSi, +2.2 eV), but that uses up the acidic H, and so only thins it. What that leaves can differ from the calculated gap. On SiO₂ one more molecule would still lower the free energy, by about 0.5 eV. On SiO₂ our full layer is denser than most measured trimethylsilyl layers on silica, so a real one may block far less. By rev-vdW-DF2 and optB88-vdW, on Cu(100) it doesn't stay.", "without the inhibitor": "By r²SCAN+rVV10, on Cu(100) the precursor binds by 2.1 eV and stays, and is assumed to be taken up at every collision, which is an upper limit, as any barrier on its way in is left out. On Cu(100) its bound state already has a bond far longer than in the gas, and so is partly reacted. On SiO₂ the precursor is taken up by reacting (O–H* + Ru(tmm)(CO)₃ → O–Ru(CO)₃(tmm·H)*), at about 10^-4 s⁻¹. Its calculated uptake is at least tenfold faster on Cu(100) by all 3 methods."}}}